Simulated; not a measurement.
{"formula": "Ta3Nb2In", "space_group": "C2/m", "property": "Bader charges", "method": {"name": "r²SCAN, with Bader's analysis of the density", "program": "our DFT code", "known_error": "In our tests on over 100 crystals, our DFT code's and VASP's mean charges of an element differed by 0.01 e in the median, and by about 0.3 e at most, in perchlorates, where our DFT code's match a calculation with all the electrons."}, "notes": ["Sites are numbered by element in the order of the structure's list, and are given only where an element's atoms differ by 0.05 e or more.", "A Bader charge is not an oxidation state: in a salt it's usually smaller, and in an alloy it also counts how the atoms share the space.", "Our own script averages the atoms' charges, and gives any maximum of the density on a bond between two like atoms of a non-metal or metalloid to those atoms.", "Electrons between the atoms, as in an electride, count as an atom's unless the density has a maximum there.", "The values leave out spin–orbit coupling."], "values": {"mean_charges_e": {"Ta": 0.06, "Nb": 0.17, "In": -0.54}, "charges_of_unlike_sites_e": {"Ta1": 0.03, "Ta2": 0.05, "Ta3": 0.11, "Nb1": 0.13, "Nb2": 0.21}, "mean_basin_volumes_Å3": {"Ta": 18.5, "Nb": 17.7, "In": 20.6}}, "structure": {"cell": {"a": 13.679, "b": 4.764, "c": 9.31, "beta": 132.69}, "sites": [["Ta", "4i", 0.0831, 0, 0.214], ["Ta", "4i", 0.2423, 0, 0.1092], ["Ta", "4i", 0.4145, 0, 0.0367], ["Nb", "4i", 0.0904, 0, 0.7136], ["Nb", "4i", 0.2543, 0, 0.6436], ["In", "4i", 0.4109, 0, 0.5396]], "relaxed_in": "r²SCAN", "starting_structure": "a calculated one from the Alexandria database"}, "ground_state": {"method": "r²SCAN", "program": "our DFT code", "energy_above_hull_meV_per_atom": 62, "magnetic_order": "none"}, "run_times": {"this_property": ["Our DFT code, r²SCAN single point with Bader charges (12 atoms, 432 k-points): 38 s on 16 vCPUs (Intel Xeon)."]}}